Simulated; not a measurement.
{"material": "CaSi₂ on O-terminated diamond(111)", "family": "contacts to diamond", "design": {"semiconductor": "diamond", "face": "(111)", "contact": "CaSi2", "termination": "O"}, "name": "CaSi₂ on O-terminated diamond(111)", "semiconductor": "diamond", "semiconductor_face": "(111)", "contact": "CaSi2", "contact_structure": "CaSi₂ type", "contact_space_group": "R-3m", "spin": "none, so any magnetic order is left out", "terminating_element": "O", "segregated_element": null, "method": "Periodic cells of alternating semiconductor and contact, each with two interfaces and its own orientation of the contact, which takes the strain. The learned potential PET-MAD chose each cell's endings and arrangement. Our DFT code then relaxed all but the semiconductor's middle in r²SCAN (PAW, 480 eV). A barrier joins r²SCAN's Fermi level to the bulk's HSE06 band edges through the electrostatic potential in that middle, with spin–orbit coupling in the valence edge. It and the interface energy are means of the cell's two interfaces. The interface energy is against the bulk semiconductor and the strained contact, whose strain energy is the learned potential's, at the chemical potentials given, which are in the middle of any range that is left free, and against the pure element for any added atoms. That with no reservoir has each cell at the potentials that favour it least, of those that the two crystals allow. A relaxation has settled once its forces are under 0.12 eV/Å and the next step promises under 0.03 eV, or once they are under 0.35 eV/Å and two steps have gained under 0.03 eV.", "check_against_measurements": {"summary": "This method failed its comparison with measurements on such contacts. Against published hole barriers of 38 contacts on bare or terminated diamond, it was 0.62 eV off (root mean square), and 0.31 eV too high on average. The difference between two contacts or terminations was 0.66 eV off, which ties with the 0.67 eV of predicting none. Compounds and interface energies are unchecked. That comparison came before terminated faces were made to keep their order, and a rerun of most of those cases was no better. The calculated gap is 5.30 eV, against a measured 5.47 (as quoted by Baumann and Nemanich, Journal of Applied Physics 83, 2072, 1998). So these values are this method's, and aren't known to be a real contact's.", "properties": {}}, "notes": ["the interface energy includes the added atoms' binding, against their own gas or crystal, so it can be negative", "every interface is clean and at 0 K; the search lets the outer 3 to 4 Å of each crystal mix, which for a reactive metal can take up most or all of the contact, as that may be only 11 Å thick", "the search is short and can miss the lowest arrangement, and the barriers have no image lowering or band bending", "the k-mesh is shifted to leave out the zone's centre, so states at a band's very edge aren't sampled; a negative barrier means that the Fermi level lies in the band, and its size is rough", "VASP supplied the band edges' small steps from the k-mesh to the true extrema, and the spin–orbit shift", "each face has one terminating atom for each of its outer atoms, and the search favoured arrangements that keep that layer on it under the contact"], "electron_barrier_eV": 2.47, "hole_barrier_eV": 2.83, "hse06_band_gap_eV": 5.3, "interface_energy_J_per_m2": -4.95, "interface_energy_with_no_reservoir_J_per_m2": -4.95, "values_are": "means over the cells", "cells_without_a_result": 0, "barrier_standard_error_eV": 0.3, "barrier_standard_error_is": "from the 0.52 eV by which such a contact's cells usually scatter", "chemical_potentials_against_the_elements_eV": {"C": 0.0, "Ca": -0.65, "Si": -0.32}, "cells": [{"contact_face": "(0001)", "contact_strains_percent": [-0.6, -0.6], "area_angstrom2": 38.4, "formula": "C140Ca12O14Si24", "electron_barrier_eV": 2.42, "hole_barrier_eV": 2.88, "interface_energy_J_per_m2": -4.95, "k_mesh": [6, 6, 1], "largest_force_eV_per_angstrom": 0.233, "relaxation_settled": true, "thickest_mixed_layer_angstrom": 0.0, "contact_atoms": 36, "contact_atoms_over_3.6_angstrom_from_the_semiconductors": 30, "structure_from_the_learned_potential": {"lattice_angstrom": [[-1.259, 6.541, 0.0], [-5.035, -4.361, 0.0], [-1.954, -3.474, 43.645]], "species": ["Ca", "Ca", "Ca", "Si", "Si", "Si", "O", "O", "O", "O", "O", "O", "O", "C", "C", "C", "C", "C", "C", "C", "C", "C", "C", "C", "C", "C", "C", "C", "C", "C", "C", "C", "C", "C", "C", "C", "C", "C", "C", "C", "C", "C", "C", "C", "C", "C", "C", "C", "C", "C", "C", "C", "C", "C", "C", "C", "C", "C", "C", "C", "C", "C", "C", "C", "C", "C", "C", "C", "C", "C", "C", "C", "C", "C", "C", "C", "C", "C", "C", "C", "C", "C", "C", "C", "C", "C", "C", "C", "C", "C", "C", "C", "C", "C", "C", "C", "C", "C", "C", "C", "C", "C", "C", "C", "C", "C", "C", "C", "C", "C", "C", "C", "C", "C", "C", "C", "C", "C", "C", "C", "C", "C", "C", "C", "C", "C", "C", "C", "C", "C", "C", "C", "C", "C", "C", "C", "C", "C", "C", "C", "C", "C", "C", "C", "C", "C", "C", "C", "C", "C", "C", "C", "C", "O", "O", "O", "O", "O", "O", "O", "Si", "Si", "Si", "Ca", "Ca", "Ca", "Si", "Si", "Si", "Si", "Si", "Si", "Ca", "Ca", "Ca", "Si", "Si", "Si", "Si", "Si", "Si", "Ca", "Ca", "Ca", "Si", "Si", "Si", "Si", "Si", "Si"], "cartesian_positions_angstrom": [[-0.484, 1.384, -13.223], [-4.273, 0.635, -13.083], [-2.994, 4.26, -13.016], [-1.258, 6.347, -10.798], [-3.796, -1.952, -10.749], [-2.556, 1.558, -10.738], [-5.085, 2.944, -9.966], [-1.248, 0.716, -9.934], [-3.746, 0.744, -9.941], [-2.502, -1.449, -9.904], [-2.501, 2.932, -9.894], [-5.066, -1.436, -9.89], [-1.252, 5.054, -9.872], [-3.77, 0.728, -8.496], [-2.516, 2.909, -8.478], [-2.517, -1.452, -8.481], [-5.037, -1.448, -8.473], [-1.258, 5.08, -8.469], [-5.046, 2.916, -8.435], [-1.258, 0.718, -8.417], [-5.032, 1.45, -7.979], [-3.774, 3.64, -7.972], [-1.26, 3.632, -7.964], [-1.258, -0.738, -7.959], [-3.775, -0.724, -7.963], [-5.042, -2.901, -7.953], [-2.521, 1.455, -7.955], [-5.033, 1.457, -6.426], [-3.777, -0.726, -6.416], [-3.776, 3.631, -6.426], [-1.256, 3.636, -6.421], [-1.26, -0.722, -6.419], [-5.035, -2.906, -6.412], [-2.514, 1.452, -6.415], [-5.036, 0.004, -5.908], [-3.776, 2.18, -5.906], [-2.517, 4.365, -5.914], [-3.771, -2.183, -5.906], [-1.258, 2.185, -5.9], [-6.293, 2.18, -5.904], [-2.518, 0.0, -5.906], [-3.776, 2.184, -4.364], [-5.03, -0.001, -4.367], [-2.515, 0.003, -4.367], [-1.259, 2.183, -4.358], [-0.001, -0.003, -4.363], [-3.774, -2.178, -4.366], [-2.518, 4.362, -4.369], [-5.032, -1.452, -3.85], [-1.255, 5.083, -3.855], [-3.775, 0.73, -3.852], [-5.038, 2.908, -3.852], [-1.257, 0.729, -3.849], [-2.519, 2.912, -3.85], [-2.516, -1.45, -3.852], [-5.036, -1.454, -2.313], [-1.259, 5.088, -2.313], [-3.777, 0.727, -2.313], [-5.036, 2.907, -2.313], [-1.259, 0.727, -2.313], [-2.518, 2.907, -2.313], [-2.518, -1.454, -2.313], [-3.777, -0.727, -1.799], [-5.036, 1.454, -1.799], [-2.518, 1.454, -1.799], [-3.777, 3.634, -1.799], [-5.036, -2.907, -1.799], [-1.259, 3.634, -1.799], [-1.259, -0.727, -1.799], [-3.777, -0.727, -0.257], [-5.036, 1.454, -0.257], [-2.518, 1.454, -0.257], [-3.777, 3.634, -0.257], [-5.036, -2.907, -0.257], [-1.259, 3.634, -0.257], [-1.259, -0.727, -0.257], [-2.518, 0.0, 0.257], [-3.777, 2.18, 0.257], [-1.259, 2.18, 0.257], [-2.518, 4.361, 0.257], [-3.777, -2.18, 0.257], [-5.036, 0.0, 0.257], [-1.259, 6.541, 0.257], [-2.518, 0.0, 1.799], [-3.777, 2.18, 1.799], [-1.259, 2.18, 1.799], [-2.518, 4.361, 1.799], [-3.777, -2.18, 1.799], [-5.036, 0.0, 1.799], [-1.259, 6.541, 1.799], [-1.259, 0.727, 2.313], [-2.518, 2.907, 2.313], [-5.036, -1.454, 2.313], [-1.259, 5.088, 2.313], [-2.518, -1.454, 2.313], [-3.777, 0.727, 2.313], [-5.036, 2.907, 2.313], [-1.259, 0.733, 3.851], [-2.516, 2.908, 3.85], [-5.035, -1.452, 3.85], [-1.259, 5.088, 3.85], [-2.517, -1.448, 3.853], [-3.774, 0.727, 3.85], [-5.034, 2.91, 3.852], [-5.034, 1.453, 4.36], [-2.519, 1.456, 4.365], [-5.034, -2.905, 4.364], [-1.259, 3.634, 4.363], [-3.773, 3.637, 4.362], [-3.778, -0.725, 4.363], [-1.256, -0.721, 4.361], [-2.52, 1.453, 5.906], [-5.036, -2.904, 5.905], [-1.262, 3.636, 5.905], [-1.256, -0.723, 5.902], [-5.036, 1.455, 5.902], [-3.779, 3.636, 5.905], [-3.78, -0.726, 5.903], [-2.52, 4.366, 6.415], [-3.778, 2.181, 6.416], [-2.518, -0.002, 6.415], [-1.261, 2.18, 6.413], [-3.778, -2.178, 6.418], [-5.038, 0.002, 6.419], [0.002, 0.003, 6.418], [-2.516, 4.366, 7.956], [-2.522, 0.003, 7.954], [-1.265, 2.179, 7.955], [-3.779, -2.182, 7.956], [-3.779, 2.185, 7.958], [-5.041, 0.0, 7.961], [-0.001, 0.005, 7.96], [-3.779, 0.731, 8.469], [-5.038, -1.456, 8.464], [-2.521, -1.451, 8.464], [-5.037, 2.909, 8.477], [-2.519, 2.914, 8.473], [-1.263, 5.092, 8.478], [-1.262, 0.723, 8.477], [-3.78, 0.74, 10.012], [-5.034, -1.46, 10.005], [-2.518, -1.45, 10.006], [-5.036, 2.912, 10.019], [-2.523, 2.91, 10.024], [-1.262, 0.723, 10.023], [-1.265, 5.095, 10.029], [-3.784, -0.718, 10.47], [-1.249, 3.632, 10.486], [-5.04, 1.462, 10.516], [-5.036, -2.91, 10.524], [-2.52, 1.458, 10.524], [-3.781, 3.641, 10.53], [-1.267, -0.73, 10.544], [-5.048, 1.482, 11.919], [-5.006, -2.917, 11.943], [-3.781, 3.626, 11.946], [-2.539, 1.466, 11.948], [-1.277, -0.733, 11.988], [-3.776, -0.699, 11.992], [-1.22, 3.602, 12.027], [-2.461, -1.548, 12.797], [-1.247, 1.948, 12.801], [-5.038, 0.191, 12.85], [-3.281, 2.26, 15.102], [-2.002, 5.895, 15.162], [-4.524, -1.399, 15.293], [-4.095, -3.585, 17.284], [-1.617, 3.71, 17.292], [-2.839, 0.095, 17.289], [-3.269, 2.255, 18.269], [-4.528, -1.382, 18.27], [-0.751, -0.65, 18.267], [-4.109, -3.562, 20.416], [-1.594, 3.71, 20.414], [-2.85, 0.077, 20.414], [-1.176, 1.528, 22.45], [-2.434, -2.107, 22.449], [-4.952, 0.8, 22.451], [-3.274, 2.255, 23.277], [-4.532, -1.379, 23.278], [-0.755, -0.653, 23.276], [-4.117, -3.564, 25.314], [-1.596, 3.707, 25.313], [-2.855, 0.075, 25.312], [-1.18, 1.521, 27.458], [-2.442, -2.111, 27.454], [-4.956, 0.795, 27.454], [-4.13, -3.588, 28.44], [-1.574, 3.701, 28.431], [-2.87, 0.094, 28.444]]}, "structure_relaxed_in_r2scan": {"lattice_angstrom": [[-1.259, 6.541, 0.0], [-5.035, -4.361, 0.0], [-1.908, -3.474, 43.794]], "species": ["Ca", "Ca", "Ca", "Si", "Si", "Si", "O", "O", "O", "O", "O", "O", "O", "C", "C", "C", "C", "C", "C", "C", "C", "C", "C", "C", "C", "C", "C", "C", "C", "C", "C", "C", "C", "C", "C", "C", "C", "C", "C", "C", "C", "C", "C", "C", "C", "C", "C", "C", "C", "C", "C", "C", "C", "C", "C", "C", "C", "C", "C", "C", "C", "C", "C", "C", "C", "C", "C", "C", "C", "C", "C", "C", "C", "C", "C", "C", "C", "C", "C", "C", "C", "C", "C", "C", "C", "C", "C", "C", "C", "C", "C", "C", "C", "C", "C", "C", "C", "C", "C", "C", "C", "C", "C", "C", "C", "C", "C", "C", "C", "C", "C", "C", "C", "C", "C", "C", "C", "C", "C", "C", "C", "C", "C", "C", "C", "C", "C", "C", "C", "C", "C", "C", "C", "C", "C", "C", "C", "C", "C", "C", "C", "C", "C", "C", "C", "C", "C", "C", "C", "C", "C", "C", "C", "O", "O", "O", "O", "O", "O", "O", "Si", "Si", "Si", "Ca", "Ca", "Ca", "Si", "Si", "Si", "Si", "Si", "Si", "Ca", "Ca", "Ca", "Si", "Si", "Si", "Si", "Si", "Si", "Ca", "Ca", "Ca", "Si", "Si", "Si", "Si", "Si", "Si"], "cartesian_positions_angstrom": [[-0.422, 1.344, -13.261], [-4.255, 0.644, -13.142], [-3.044, 4.241, -13.061], [-1.264, 6.386, -10.856], [-3.803, -2.016, -10.778], [-2.571, 1.535, -10.777], [-5.086, 2.936, -9.898], [-1.26, 0.718, -9.902], [-3.751, 0.743, -9.912], [-2.517, -1.469, -9.897], [-2.509, 2.911, -9.888], [-5.053, -1.441, -9.88], [-1.252, 5.088, -9.878], [-3.77, 0.729, -8.503], [-2.512, 2.905, -8.493], [-2.523, -1.461, -8.496], [-5.036, -1.448, -8.487], [-1.26, 5.093, -8.486], [-5.043, 2.911, -8.446], [-1.259, 0.722, -8.448], [-5.031, 1.455, -7.973], [-3.774, 3.631, -7.97], [-1.258, 3.639, -7.976], [-1.266, -0.731, -7.964], [-3.775, -0.724, -7.971], [-5.039, -2.907, -7.952], [-2.518, 1.452, -7.962], [-5.034, 1.453, -6.427], [-3.774, -0.723, -6.426], [-3.778, 3.635, -6.425], [-1.256, 3.638, -6.427], [-1.262, -0.73, -6.419], [-5.039, -2.907, -6.417], [-2.518, 1.455, -6.424], [-5.031, 0.002, -5.91], [-3.776, 2.182, -5.911], [-2.517, 4.359, -5.909], [-3.778, -2.179, -5.91], [-1.26, 2.183, -5.911], [-6.293, 2.178, -5.908], [-2.518, 0.003, -5.908], [-3.777, 2.181, -4.37], [-5.034, -0.001, -4.367], [-2.517, 0.001, -4.367], [-1.261, 2.181, -4.371], [0.001, 0.001, -4.366], [-3.779, -2.178, -4.369], [-2.518, 4.36, -4.365], [-5.038, -1.455, -3.854], [-1.257, 5.088, -3.855], [-3.775, 0.728, -3.855], [-5.034, 2.91, -3.854], [-1.257, 0.728, -3.854], [-2.518, 2.906, -3.854], [-2.519, -1.454, -3.854], [-5.036, -1.454, -2.313], [-1.259, 5.088, -2.313], [-3.777, 0.727, -2.313], [-5.036, 2.907, -2.313], [-1.259, 0.727, -2.313], [-2.518, 2.907, -2.313], [-2.518, -1.454, -2.313], [-3.777, -0.727, -1.799], [-5.036, 1.454, -1.799], [-2.518, 1.454, -1.799], [-3.777, 3.634, -1.799], [-5.036, -2.907, -1.799], [-1.259, 3.634, -1.799], [-1.259, -0.727, -1.799], [-3.777, -0.727, -0.257], [-5.036, 1.454, -0.257], [-2.518, 1.454, -0.257], [-3.777, 3.634, -0.257], [-5.036, -2.907, -0.257], [-1.259, 3.634, -0.257], [-1.259, -0.727, -0.257], [-2.518, 0.0, 0.257], [-3.777, 2.18, 0.257], [-1.259, 2.18, 0.257], [-2.518, 4.361, 0.257], [-3.777, -2.18, 0.257], [-5.036, 0.0, 0.257], [-1.259, 6.541, 0.257], [-2.518, 0.0, 1.799], [-3.777, 2.18, 1.799], [-1.259, 2.18, 1.799], [-2.518, 4.361, 1.799], [-3.777, -2.18, 1.799], [-5.036, 0.0, 1.799], [-1.259, 6.541, 1.799], [-1.259, 0.727, 2.313], [-2.518, 2.907, 2.313], [-5.036, -1.454, 2.313], [-1.259, 5.088, 2.313], [-2.518, -1.454, 2.313], [-3.777, 0.727, 2.313], [-5.036, 2.907, 2.313], [-1.258, 0.729, 3.854], [-2.52, 2.904, 3.854], [-5.038, -1.452, 3.854], [-1.259, 5.09, 3.855], [-2.517, -1.45, 3.855], [-3.778, 0.727, 3.854], [-5.034, 2.909, 3.855], [-5.035, 1.455, 4.368], [-2.518, 1.451, 4.368], [-5.034, -2.906, 4.367], [-1.262, 3.635, 4.365], [-3.774, 3.636, 4.367], [-3.777, -0.727, 4.367], [-1.257, -0.724, 4.369], [-2.517, 1.453, 5.909], [-5.033, -2.904, 5.908], [-1.261, 3.633, 5.907], [-1.257, -0.722, 5.911], [-5.034, 1.455, 5.91], [-3.773, 3.636, 5.908], [-3.776, -0.727, 5.908], [-2.515, 4.365, 6.422], [-3.774, 2.183, 6.423], [-2.518, 0.0, 6.423], [-1.258, 2.179, 6.423], [-3.773, -2.181, 6.423], [-5.036, -0.0, 6.418], [0.004, 0.004, 6.423], [-2.516, 4.364, 7.963], [-2.516, 0.001, 7.964], [-1.26, 2.179, 7.964], [-3.773, -2.179, 7.962], [-3.774, 2.183, 7.966], [-5.036, 0.0, 7.96], [0.004, 0.004, 7.965], [-3.775, 0.73, 8.475], [-5.032, -1.456, 8.469], [-2.515, -1.452, 8.478], [-5.032, 2.909, 8.483], [-2.516, 2.912, 8.481], [-1.258, 5.092, 8.477], [-1.256, 0.724, 8.482], [-3.773, 0.734, 10.02], [-5.034, -1.455, 10.004], [-2.518, -1.449, 10.016], [-5.033, 2.907, 10.031], [-2.515, 2.911, 10.026], [-1.259, 0.726, 10.026], [-1.26, 5.09, 10.024], [-3.779, -0.721, 10.5], [-1.249, 3.635, 10.501], [-5.037, 1.454, 10.543], [-5.033, -2.913, 10.542], [-2.513, 1.46, 10.548], [-3.778, 3.639, 10.546], [-1.264, -0.729, 10.555], [-5.04, 1.453, 11.934], [-5.018, -2.919, 11.934], [-3.78, 3.633, 11.94], [-2.522, 1.473, 11.95], [-1.282, -0.741, 11.964], [-3.772, -0.71, 11.954], [-1.207, 3.61, 11.953], [-2.462, -1.532, 12.83], [-1.234, 2.019, 12.83], [-5.028, 0.156, 12.913], [-3.247, 2.3, 15.115], [-2.037, 5.897, 15.194], [-4.61, -1.346, 15.314], [-4.096, -3.556, 17.3], [-1.604, 3.721, 17.364], [-2.843, 0.091, 17.322], [-3.277, 2.261, 18.292], [-4.524, -1.374, 18.304], [-0.746, -0.634, 18.297], [-4.102, -3.553, 20.446], [-1.594, 3.718, 20.454], [-2.844, 0.081, 20.444], [-1.168, 1.534, 22.493], [-2.426, -2.099, 22.492], [-4.942, 0.804, 22.492], [-3.259, 2.26, 23.354], [-4.516, -1.378, 23.353], [-0.739, -0.65, 23.352], [-4.099, -3.558, 25.402], [-1.571, 3.708, 25.392], [-2.84, 0.076, 25.4], [-1.161, 1.519, 27.549], [-2.418, -2.103, 27.542], [-4.924, 0.804, 27.555], [-4.099, -3.568, 28.524], [-1.56, 3.706, 28.482], [-2.845, 0.078, 28.546]]}}, {"contact_face": "(0001)", "contact_strains_percent": [-0.6, -0.6], "area_angstrom2": 38.4, "formula": "C126Ca12O14Si24", "electron_barrier_eV": 2.37, "hole_barrier_eV": 2.92, "interface_energy_J_per_m2": -4.95, "k_mesh": [6, 6, 1], "largest_force_eV_per_angstrom": 0.158, "relaxation_settled": true, "thickest_mixed_layer_angstrom": 0.0, "contact_atoms": 36, "contact_atoms_over_3.6_angstrom_from_the_semiconductors": 30, "structure_from_the_learned_potential": {"lattice_angstrom": [[-1.259, 6.541, 0.0], [-5.035, -4.361, 0.0], [1.325, 3.33, 41.596]], "species": ["Ca", "Ca", "Ca", "Si", "Si", "Si", "O", "O", "O", "O", "O", "O", "O", "C", "C", "C", "C", "C", "C", "C", "C", "C", "C", "C", "C", "C", "C", "C", "C", "C", "C", "C", "C", "C", "C", "C", "C", "C", "C", "C", "C", "C", "C", "C", "C", "C", "C", "C", "C", "C", "C", "C", "C", "C", "C", "C", "C", "C", "C", "C", "C", "C", "C", "C", "C", "C", "C", "C", "C", "C", "C", "C", "C", "C", "C", "C", "C", "C", "C", "C", "C", "C", "C", "C", "C", "C", "C", "C", "C", "C", "C", "C", "C", "C", "C", "C", "C", "C", "C", "C", "C", "C", "C", "C", "C", "C", "C", "C", "C", "C", "C", "C", "C", "C", "C", "C", "C", "C", "C", "C", "C", "C", "C", "C", "C", "C", "C", "C", "C", "C", "C", "C", "C", "C", "C", "C", "C", "C", "C", "O", "O", "O", "O", "O", "O", "O", "Si", "Si", "Si", "Ca", "Ca", "Ca", "Si", "Si", "Si", "Si", "Si", "Si", "Ca", "Ca", "Ca", "Si", "Si", "Si", "Si", "Si", "Si", "Ca", "Ca", "Ca", "Si", "Si", "Si", "Si", "Si", "Si"], "cartesian_positions_angstrom": [[-3.955, 1.706, -13.226], [-5.186, -1.952, -13.082], [-1.404, -1.204, -13.019], [-2.357, 1.35, -10.796], [-3.98, 3.726, -10.744], [-5.154, 0.004, -10.747], [-2.579, 2.874, -9.968], [-3.76, 0.713, -9.943], [-5.037, -1.433, -9.941], [-1.275, 5.105, -9.897], [-5.061, 2.876, -9.893], [-2.493, -1.451, -9.896], [-1.231, 0.721, -9.869], [-5.039, -1.45, -8.495], [-5.041, 2.903, -8.474], [-1.263, 5.086, -8.48], [-2.511, -1.458, -8.474], [-1.255, 0.722, -8.464], [-2.526, 2.902, -8.437], [-3.776, 0.719, -8.423], [-1.262, 3.632, -7.971], [-3.774, -0.74, -7.964], [-5.035, -2.906, -7.974], [-5.042, 1.451, -7.959], [-1.258, -0.732, -7.964], [-2.514, 1.448, -7.953], [-3.784, 3.632, -7.951], [-1.262, 3.628, -6.42], [-3.776, -0.731, -6.417], [-5.034, -2.907, -6.424], [-5.036, 1.45, -6.415], [-2.521, 1.45, -6.411], [-1.258, -0.73, -6.418], [-3.775, 3.629, -6.411], [-5.036, -4.363, -5.906], [-5.037, -0.005, -5.907], [-1.259, 2.176, -5.907], [-3.778, -2.184, -5.906], [-2.518, -0.004, -5.904], [-2.516, 4.359, -5.903], [-3.779, 2.176, -5.899], [-6.295, 2.18, -4.364], [-1.258, 2.179, -4.366], [-3.777, -2.183, -4.366], [-5.036, -0.004, -4.365], [-2.517, 4.358, -4.364], [-2.519, -0.003, -4.364], [-3.776, 2.179, -4.364], [-5.035, -1.457, -3.852], [-1.258, 5.086, -3.853], [-3.777, 0.726, -3.853], [-5.034, 2.904, -3.854], [-1.26, 0.725, -3.854], [-2.518, 2.903, -3.852], [-2.519, -1.456, -3.853], [-5.036, -1.454, -2.313], [-1.259, 5.088, -2.313], [-3.777, 0.727, -2.313], [-5.036, 2.907, -2.313], [-1.259, 0.727, -2.313], [-2.518, 2.907, -2.313], [-2.518, -1.454, -2.313], [-3.777, -0.727, -1.799], [-5.036, 1.454, -1.799], [-2.518, 1.454, -1.799], [-3.777, 3.634, -1.799], [-5.036, -2.907, -1.799], [-1.259, 3.634, -1.799], [-1.259, -0.727, -1.799], [-3.777, -0.727, -0.257], [-5.036, 1.454, -0.257], [-2.518, 1.454, -0.257], [-3.777, 3.634, -0.257], [-5.036, -2.907, -0.257], [-1.259, 3.634, -0.257], [-1.259, -0.727, -0.257], [-2.518, 0.0, 0.257], [-3.777, 2.18, 0.257], [-1.259, 2.18, 0.257], [-2.518, 4.361, 0.257], [-3.777, -2.18, 0.257], [-5.036, 0.0, 0.257], [-1.259, 6.541, 0.257], [-2.518, 0.0, 1.799], [-3.777, 2.18, 1.799], [-1.259, 2.18, 1.799], [-2.518, 4.361, 1.799], [-3.777, -2.18, 1.799], [-5.036, 0.0, 1.799], [-1.259, 6.541, 1.799], [-1.259, 0.727, 2.313], [-2.518, 2.907, 2.313], [-5.036, -1.454, 2.313], [-1.259, 5.088, 2.313], [-2.518, -1.454, 2.313], [-3.777, 0.727, 2.313], [-5.036, 2.907, 2.313], [-1.262, 0.727, 3.853], [-2.52, 2.909, 3.852], [-5.036, -1.452, 3.852], [-1.262, 5.09, 3.853], [-2.521, -1.452, 3.854], [-3.779, 0.727, 3.852], [-5.036, 2.908, 3.853], [-3.778, 3.635, 4.364], [-1.261, -0.725, 4.366], [-1.26, 3.635, 4.364], [-5.038, -2.906, 4.364], [-2.521, 1.455, 4.364], [-5.037, 1.454, 4.366], [-3.779, -0.725, 4.369], [-3.78, 3.636, 5.901], [-1.262, 3.634, 5.902], [-1.262, -0.723, 5.906], [-2.518, 1.457, 5.905], [-5.042, 1.453, 5.907], [-5.038, -2.905, 5.905], [-3.776, -0.725, 5.909], [-2.52, 4.362, 6.414], [-3.781, 2.183, 6.41], [-3.779, -2.179, 6.418], [-5.038, -0.003, 6.419], [-0.004, 0.003, 6.418], [-1.263, 2.183, 6.42], [-2.515, 0.005, 6.421], [-2.522, 4.367, 7.953], [-3.779, 2.175, 7.954], [-5.038, -0.002, 7.965], [-3.779, -2.174, 7.962], [-0.008, -0.004, 7.966], [-1.264, 2.182, 7.971], [-2.518, 0.005, 7.972], [-5.039, 2.904, 8.424], [-2.527, 2.912, 8.437], [-3.779, 0.724, 8.466], [-1.258, 5.083, 8.474], [-5.04, -1.452, 8.476], [-2.521, -1.448, 8.473], [-1.258, 0.733, 8.493], [-3.768, 0.701, 9.871], [-1.237, 5.077, 9.896], [-5.029, -1.433, 9.895], [-2.547, -1.438, 9.892], [-1.244, 0.738, 9.94], [-5.04, 2.884, 9.948], [-2.569, 2.945, 9.977], [-5.098, -2.801, 10.748], [-2.533, 4.597, 10.748], [-3.784, 1.993, 10.798], [-5.534, -0.046, 13.052], [-1.786, 0.683, 13.123], [-4.287, 3.609, 13.235], [-2.163, 2.854, 15.244], [-5.967, 2.11, 15.236], [-3.456, -0.756, 15.234], [-5.542, -0.05, 16.22], [-4.281, 3.586, 16.219], [-1.76, 0.672, 16.218], [-2.183, 2.855, 18.364], [-5.961, 2.129, 18.363], [-3.446, -0.776, 18.365], [-3.863, 1.402, 20.399], [-2.606, 5.035, 20.397], [-5.122, -2.233, 20.398], [-5.543, -0.053, 21.224], [-4.282, 3.581, 21.224], [-1.766, 0.673, 21.224], [-2.182, 2.852, 23.262], [-5.959, 2.128, 23.262], [-3.446, -0.781, 23.26], [-3.863, 1.393, 25.408], [-2.608, 5.029, 25.405], [-5.123, -2.242, 25.405], [-2.174, 2.827, 26.386], [-5.948, 2.137, 26.383], [-3.473, -0.788, 26.39]]}, "structure_relaxed_in_r2scan": {"lattice_angstrom": [[-1.259, 6.541, 0.0], [-5.035, -4.361, 0.0], [1.364, 3.316, 41.758]], "species": ["Ca", "Ca", "Ca", "Si", "Si", "Si", "O", "O", "O", "O", "O", "O", "O", "C", "C", "C", "C", "C", "C", "C", "C", "C", "C", "C", "C", "C", "C", "C", "C", "C", "C", "C", "C", "C", "C", "C", "C", "C", "C", "C", "C", "C", "C", "C", "C", "C", "C", "C", "C", "C", "C", "C", "C", "C", "C", "C", "C", "C", "C", "C", "C", "C", "C", "C", "C", "C", "C", "C", "C", "C", "C", "C", "C", "C", "C", "C", "C", "C", "C", "C", "C", "C", "C", "C", "C", "C", "C", "C", "C", "C", "C", "C", "C", "C", "C", "C", "C", "C", "C", "C", "C", "C", "C", "C", "C", "C", "C", "C", "C", "C", "C", "C", "C", "C", "C", "C", "C", "C", "C", "C", "C", "C", "C", "C", "C", "C", "C", "C", "C", "C", "C", "C", "C", "C", "C", "C", "C", "C", "C", "O", "O", "O", "O", "O", "O", "O", "Si", "Si", "Si", "Ca", "Ca", "Ca", "Si", "Si", "Si", "Si", "Si", "Si", "Ca", "Ca", "Ca", "Si", "Si", "Si", "Si", "Si", "Si", "Ca", "Ca", "Ca", "Si", "Si", "Si", "Si", "Si", "Si"], "cartesian_positions_angstrom": [[-3.971, 1.709, -13.238], [-5.247, -1.881, -13.153], [-1.498, -1.226, -13.092], [-2.376, 1.356, -10.849], [-3.958, 3.719, -10.791], [-5.135, -0.019, -10.778], [-2.578, 2.872, -9.906], [-3.765, 0.717, -9.912], [-5.042, -1.437, -9.913], [-1.255, 5.094, -9.881], [-5.056, 2.895, -9.887], [-2.499, -1.465, -9.882], [-1.248, 0.729, -9.874], [-5.039, -1.45, -8.507], [-5.038, 2.908, -8.491], [-1.257, 5.087, -8.488], [-2.509, -1.462, -8.485], [-1.26, 0.729, -8.485], [-2.527, 2.899, -8.45], [-3.774, 0.726, -8.451], [-1.262, 3.629, -7.973], [-3.775, -0.731, -7.972], [-5.036, -2.905, -7.981], [-5.036, 1.454, -7.965], [-1.256, -0.726, -7.975], [-2.518, 1.45, -7.95], [-3.779, 3.63, -7.953], [-1.262, 3.635, -6.428], [-3.776, -0.73, -6.426], [-5.036, -2.903, -6.432], [-5.036, 1.453, -6.422], [-2.518, 1.452, -6.412], [-1.257, -0.728, -6.429], [-3.779, 3.633, -6.417], [-5.036, -4.359, -5.913], [-5.035, -0.003, -5.912], [-1.257, 2.183, -5.91], [-3.778, -2.181, -5.908], [-2.517, -0.004, -5.909], [-2.519, 4.361, -5.91], [-3.778, 2.179, -5.904], [-6.295, 2.181, -4.369], [-1.26, 2.18, -4.368], [-3.777, -2.182, -4.366], [-5.037, -0.001, -4.37], [-2.518, 4.362, -4.369], [-2.518, -0.001, -4.368], [-3.776, 2.18, -4.366], [-5.035, -1.455, -3.854], [-1.259, 5.087, -3.855], [-3.777, 0.725, -3.854], [-5.035, 2.905, -3.854], [-1.259, 0.726, -3.854], [-2.517, 2.909, -3.854], [-2.518, -1.454, -3.854], [-5.036, -1.454, -2.313], [-1.259, 5.088, -2.313], [-3.777, 0.727, -2.313], [-5.036, 2.907, -2.313], [-1.259, 0.727, -2.313], [-2.518, 2.907, -2.313], [-2.518, -1.454, -2.313], [-3.777, -0.727, -1.799], [-5.036, 1.454, -1.799], [-2.518, 1.454, -1.799], [-3.777, 3.634, -1.799], [-5.036, -2.907, -1.799], [-1.259, 3.634, -1.799], [-1.259, -0.727, -1.799], [-3.777, -0.727, -0.257], [-5.036, 1.454, -0.257], [-2.518, 1.454, -0.257], [-3.777, 3.634, -0.257], [-5.036, -2.907, -0.257], [-1.259, 3.634, -0.257], [-1.259, -0.727, -0.257], [-2.518, 0.0, 0.257], [-3.777, 2.18, 0.257], [-1.259, 2.18, 0.257], [-2.518, 4.361, 0.257], [-3.777, -2.18, 0.257], [-5.036, 0.0, 0.257], [-1.259, 6.541, 0.257], [-2.518, 0.0, 1.799], [-3.777, 2.18, 1.799], [-1.259, 2.18, 1.799], [-2.518, 4.361, 1.799], [-3.777, -2.18, 1.799], [-5.036, 0.0, 1.799], [-1.259, 6.541, 1.799], [-1.259, 0.727, 2.313], [-2.518, 2.907, 2.313], [-5.036, -1.454, 2.313], [-1.259, 5.088, 2.313], [-2.518, -1.454, 2.313], [-3.777, 0.727, 2.313], [-5.036, 2.907, 2.313], [-1.259, 0.726, 3.854], [-2.517, 2.907, 3.854], [-5.036, -1.454, 3.855], [-1.261, 5.087, 3.854], [-2.519, -1.453, 3.854], [-3.777, 0.729, 3.854], [-5.037, 2.906, 3.854], [-3.776, 3.634, 4.364], [-1.26, -0.726, 4.369], [-1.258, 3.634, 4.37], [-5.036, -2.908, 4.37], [-2.517, 1.453, 4.369], [-5.038, 1.451, 4.367], [-3.776, -0.725, 4.369], [-3.778, 3.634, 5.903], [-1.258, 3.634, 5.91], [-1.26, -0.725, 5.911], [-2.515, 1.453, 5.91], [-5.038, 1.452, 5.908], [-5.036, -2.908, 5.913], [-3.774, -0.725, 5.913], [-2.518, 4.361, 6.417], [-3.778, 2.179, 6.413], [-3.775, -2.18, 6.422], [-5.034, -0.002, 6.429], [-0.001, -0.003, 6.426], [-1.259, 2.181, 6.427], [-2.515, 0.002, 6.434], [-2.522, 4.363, 7.951], [-3.78, 2.179, 7.95], [-5.032, -0.003, 7.978], [-3.775, -2.18, 7.964], [-0.002, -0.005, 7.971], [-1.26, 2.18, 7.972], [-2.513, 0.002, 7.985], [-5.036, 2.903, 8.447], [-2.527, 2.91, 8.441], [-3.774, 0.729, 8.49], [-1.261, 5.075, 8.488], [-5.032, -1.455, 8.492], [-2.518, -1.452, 8.491], [-1.253, 0.73, 8.508], [-3.768, 0.727, 9.881], [-1.267, 5.06, 9.889], [-5.023, -1.447, 9.886], [-2.538, -1.445, 9.885], [-1.238, 0.744, 9.915], [-5.032, 2.894, 9.902], [-2.577, 2.938, 9.891], [-5.088, -2.824, 10.776], [-2.547, 4.524, 10.783], [-3.781, 2.023, 10.858], [-5.565, -0.116, 13.07], [-1.732, 0.652, 13.149], [-4.205, 3.529, 13.264], [-2.17, 2.827, 15.316], [-5.967, 2.094, 15.276], [-3.453, -0.8, 15.251], [-5.531, -0.075, 16.242], [-4.286, 3.56, 16.254], [-1.77, 0.64, 16.249], [-2.18, 2.828, 18.407], [-5.965, 2.105, 18.398], [-3.449, -0.802, 18.399], [-3.868, 1.383, 20.443], [-2.608, 5.014, 20.437], [-5.124, -2.256, 20.449], [-5.554, -0.07, 21.305], [-4.29, 3.566, 21.312], [-1.778, 0.653, 21.306], [-2.191, 2.831, 23.357], [-5.968, 2.119, 23.355], [-3.462, -0.796, 23.365], [-3.881, 1.376, 25.507], [-2.617, 5.02, 25.5], [-5.132, -2.239, 25.514], [-2.194, 2.828, 26.464], [-5.966, 2.121, 26.463], [-3.45, -0.796, 26.509]]}}, {"contact_face": "(0001)", "contact_strains_percent": [-2.4, -2.4], "area_angstrom2": 49.4, "formula": "C180Ca16O18Si32", "electron_barrier_eV": 2.62, "hole_barrier_eV": 2.68, "interface_energy_J_per_m2": -4.93, "k_mesh": [4, 4, 1], "largest_force_eV_per_angstrom": 0.158, "relaxation_settled": true, "thickest_mixed_layer_angstrom": 0.0, "contact_atoms": 48, "contact_atoms_over_3.6_angstrom_from_the_semiconductors": 40, "structure_from_the_learned_potential": {"lattice_angstrom": [[7.553, 0.0, 0.0], [-3.777, 6.541, 0.0], [-3.151, 2.524, 43.798]], "species": ["Ca", "Ca", "Ca", "Ca", "Si", "Si", "Si", "Si", "O", "O", "O", "O", "O", "O", "O", "O", "O", "C", "C", "C", "C", "C", "C", "C", "C", "C", "C", "C", "C", "C", "C", "C", "C", "C", "C", "C", "C", "C", "C", "C", "C", "C", "C", "C", "C", "C", "C", "C", "C", "C", "C", "C", "C", "C", "C", "C", "C", "C", "C", "C", "C", "C", "C", "C", "C", "C", "C", "C", "C", "C", "C", "C", "C", "C", "C", "C", "C", "C", "C", "C", "C", "C", "C", "C", "C", "C", "C", "C", "C", "C", "C", "C", "C", "C", "C", "C", "C", "C", "C", "C", "C", "C", "C", "C", "C", "C", "C", "C", "C", "C", "C", "C", "C", "C", "C", "C", "C", "C", "C", "C", "C", "C", "C", "C", "C", "C", "C", "C", "C", "C", "C", "C", "C", "C", "C", "C", "C", "C", "C", "C", "C", "C", "C", "C", "C", "C", "C", "C", "C", "C", "C", "C", "C", "C", "C", "C", "C", "C", "C", "C", "C", "C", "C", "C", "C", "C", "C", "C", "C", "C", "C", "C", "C", "C", "C", "C", "C", "C", "C", "C", "C", "C", "C", "C", "C", "C", "C", "C", "C", "C", "C", "C", "C", "C", "C", "C", "C", "O", "O", "O", "O", "O", "O", "O", "O", "O", "Si", "Si", "Si", "Si", "Ca", "Ca", "Ca", "Ca", "Si", "Si", "Si", "Si", "Si", "Si", "Si", "Si", "Ca", "Ca", "Ca", "Ca", "Si", "Si", "Si", "Si", "Si", "Si", "Si", "Si", "Ca", "Ca", "Ca", "Ca", "Si", "Si", "Si", "Si", "Si", "Si", "Si", "Si"], "cartesian_positions_angstrom": [[2.524, 2.91, -15.347], [-3.165, 6.196, -15.069], [0.661, 6.198, -15.07], [-1.252, 2.888, -15.071], [1.088, 3.735, -12.874], [2.52, 1.265, -12.875], [3.946, 3.733, -12.874], [6.296, 0.736, -12.738], [1.29, 2.201, -11.989], [2.52, 4.323, -11.99], [3.753, 2.199, -11.993], [1.255, 6.546, -11.984], [0.005, 0.002, -11.979], [-1.264, 2.196, -11.977], [-1.259, 6.518, -11.93], [-2.487, 4.372, -11.925], [-0.024, 4.381, -11.923], [0.004, 0.005, -10.541], [5.036, 0.003, -10.546], [-1.259, 2.186, -10.54], [2.518, -0.001, -10.531], [-2.512, 4.366, -10.525], [0.001, 4.366, -10.526], [1.262, 2.191, -10.485], [3.776, 2.183, -10.488], [2.515, 4.361, -10.488], [1.261, 0.727, -10.024], [-1.255, 5.092, -10.017], [3.779, 0.721, -10.026], [-0.008, 2.914, -10.017], [5.041, 2.913, -10.021], [1.255, 5.099, -10.017], [3.781, 5.095, -10.023], [2.522, 2.911, -9.994], [6.294, 0.729, -10.016], [-1.257, 5.09, -8.475], [1.259, 0.732, -8.476], [3.782, 0.727, -8.478], [0.002, 2.91, -8.47], [3.78, 5.095, -8.475], [1.262, 5.095, -8.47], [5.035, 2.91, -8.475], [2.52, 2.911, -8.456], [6.296, 0.729, -8.475], [0.001, 5.818, -7.957], [-1.26, 3.636, -7.962], [1.259, 3.641, -7.956], [-2.513, 5.82, -7.958], [2.523, 1.452, -7.961], [2.522, 5.818, -7.957], [3.781, 3.641, -7.957], [0.002, 1.457, -7.962], [5.037, 1.457, -7.962], [-1.259, 3.635, -6.42], [0.0, 5.814, -6.416], [1.26, 3.639, -6.417], [2.52, 5.816, -6.416], [0.003, 1.454, -6.424], [-2.519, 5.815, -6.417], [3.778, 3.639, -6.419], [2.518, 1.455, -6.42], [5.037, 1.456, -6.422], [-2.516, 4.362, -5.907], [0.002, 0.004, -5.906], [2.52, 4.362, -5.905], [-1.255, 2.18, -5.913], [-0.001, 4.361, -5.906], [2.518, 0.001, -5.906], [3.778, 2.184, -5.908], [5.035, 0.003, -5.908], [1.259, 2.184, -5.908], [5.033, 4.36, -4.367], [2.513, 4.361, -4.366], [2.517, -0.002, -4.364], [3.778, 2.181, -4.368], [6.294, 2.18, -4.371], [0.002, -0.002, -4.366], [-0.002, 4.363, -4.366], [5.036, 0.002, -4.366], [1.261, 2.182, -4.367], [5.036, 2.907, -3.85], [3.772, 5.086, -3.852], [6.297, 0.726, -3.852], [0.0, 2.908, -3.852], [-1.262, 5.086, -3.85], [1.259, 0.728, -3.852], [2.521, 2.909, -3.851], [1.258, 5.09, -3.851], [3.776, 0.728, -3.853], [5.036, 2.907, -2.313], [3.777, 5.088, -2.313], [6.294, 0.727, -2.313], [0.0, 2.907, -2.313], [-1.259, 5.088, -2.313], [1.259, 0.727, -2.313], [2.518, 2.907, -2.313], [1.259, 5.088, -2.313], [3.777, 0.727, -2.313], [-1.259, 3.634, -1.799], [-2.518, 5.814, -1.799], [0.0, 1.454, -1.799], [1.259, 3.634, -1.799], [0.0, 5.814, -1.799], [2.518, 1.454, -1.799], [3.777, 3.634, -1.799], [2.518, 5.814, -1.799], [5.036, 1.454, -1.799], [-1.259, 3.634, -0.257], [-2.518, 5.814, -0.257], [0.0, 1.454, -0.257], [1.259, 3.634, -0.257], [0.0, 5.814, -0.257], [2.518, 1.454, -0.257], [3.777, 3.634, -0.257], [2.518, 5.814, -0.257], [5.036, 1.454, -0.257], [0.0, 4.361, 0.257], [-1.259, 6.541, 0.257], [1.259, 2.18, 0.257], [2.518, 4.361, 0.257], [1.259, 6.541, 0.257], [3.777, 2.18, 0.257], [5.036, 4.361, 0.257], [0.0, 0.0, 0.257], [-1.259, 2.18, 0.257], [0.0, 4.361, 1.799], [-1.259, 6.541, 1.799], [1.259, 2.18, 1.799], [2.518, 4.361, 1.799], [1.259, 6.541, 1.799], [3.777, 2.18, 1.799], [5.036, 4.361, 1.799], [0.0, 0.0, 1.799], [-1.259, 2.18, 1.799], [1.259, 5.088, 2.313], [3.777, 0.727, 2.313], [2.518, 2.907, 2.313], [3.777, 5.088, 2.313], [6.294, 0.727, 2.313], [5.036, 2.907, 2.313], [-1.259, 5.088, 2.313], [1.259, 0.727, 2.313], [0.0, 2.907, 2.313], [1.26, 5.087, 3.852], [3.774, 0.728, 3.85], [2.516, 2.909, 3.852], [3.78, 5.089, 3.851], [6.297, 0.73, 3.851], [5.036, 2.909, 3.852], [-1.261, 5.089, 3.851], [1.258, 0.728, 3.851], [0.001, 2.908, 3.852], [2.52, 5.816, 4.362], [-2.517, 5.818, 4.367], [3.775, 3.634, 4.361], [-0.0, 5.815, 4.365], [1.258, 3.634, 4.362], [-1.256, 3.635, 4.364], [5.035, 1.453, 4.366], [0.001, 1.456, 4.364], [2.516, 1.455, 4.36], [2.523, 5.815, 5.906], [5.036, 1.453, 5.909], [-0.001, 5.814, 5.908], [-1.256, 3.638, 5.907], [-2.52, 5.817, 5.91], [0.001, 1.456, 5.904], [3.773, 3.636, 5.904], [2.517, 1.456, 5.901], [1.255, 3.634, 5.9], [5.037, -0.002, 6.41], [2.517, 0.005, 6.416], [1.26, 2.182, 6.418], [7.555, 0.007, 6.425], [-1.257, 2.182, 6.416], [2.511, 4.358, 6.417], [0.004, 4.36, 6.42], [5.035, 4.36, 6.418], [3.773, 2.181, 6.416], [5.036, 0.0, 7.948], [-1.264, 6.537, 7.965], [1.26, 2.18, 7.954], [-2.52, 4.362, 7.959], [0.005, -0.005, 7.972], [-1.261, 2.187, 7.964], [-0.004, 4.358, 7.966], [2.52, 4.359, 7.964], [3.78, 2.184, 7.965], [6.292, 0.727, 8.433], [1.258, 5.09, 8.432], [3.779, 0.723, 8.432], [5.036, 2.914, 8.47], [-1.262, 5.084, 8.468], [3.777, 5.083, 8.472], [0.0, 2.906, 8.48], [2.521, 2.908, 8.477], [1.26, 0.727, 8.481], [5.033, 2.939, 9.868], [-1.283, 5.076, 9.867], [3.805, 5.072, 9.872], [0.005, 2.906, 9.918], [2.536, 2.901, 9.916], [1.266, 0.713, 9.919], [6.268, 0.715, 9.946], [1.256, 5.122, 9.944], [3.81, 0.711, 9.944], [1.268, 2.175, 10.677], [-0.175, 5.715, 10.822], [5.032, 1.656, 10.82], [2.687, 5.715, 10.813], [1.269, 0.026, 13.038], [-0.589, 3.245, 13.042], [3.129, 3.247, 13.038], [5.044, -0.004, 13.306], [3.132, 1.097, 15.249], [1.269, 4.328, 15.249], [-0.597, 1.095, 15.25], [-2.508, 4.352, 15.171], [-0.631, 3.271, 16.211], [-2.507, 6.518, 16.212], [3.171, 3.272, 16.212], [1.268, 6.535, 16.24], [3.154, 1.083, 18.385], [1.267, 4.354, 18.385], [-0.621, 1.083, 18.385], [-2.508, 4.354, 18.373], [1.264, 2.172, 20.456], [-0.625, 5.442, 20.46], [5.041, 2.173, 20.458], [3.154, 5.441, 20.458], [-0.624, 3.261, 21.309], [-2.513, 6.533, 21.309], [3.152, 3.261, 21.311], [1.266, 6.533, 21.307], [-2.516, 4.351, 23.384], [-0.627, 1.081, 23.395], [1.263, 4.351, 23.383], [3.151, 1.081, 23.383], [1.249, 2.158, 25.553], [-0.628, 5.436, 25.524], [5.049, 2.159, 25.554], [3.149, 5.453, 25.554], [-2.538, 4.333, 26.516], [-0.626, 1.077, 26.593], [1.286, 4.333, 26.515], [3.15, 1.102, 26.516]]}, "structure_relaxed_in_r2scan": {"lattice_angstrom": [[7.553, 0.0, 0.0], [-3.777, 6.541, 0.0], [-3.157, 2.547, 43.885]], "species": ["Ca", "Ca", "Ca", "Ca", "Si", "Si", "Si", "Si", "O", "O", "O", "O", "O", "O", "O", "O", "O", "C", "C", "C", "C", "C", "C", "C", "C", "C", "C", "C", "C", "C", "C", "C", "C", "C", "C", "C", "C", "C", "C", "C", "C", "C", "C", "C", "C", "C", "C", "C", "C", "C", "C", "C", "C", "C", "C", "C", "C", "C", "C", "C", "C", "C", "C", "C", "C", "C", "C", "C", "C", "C", "C", "C", "C", "C", "C", "C", "C", "C", "C", "C", "C", "C", "C", "C", "C", "C", "C", "C", "C", "C", "C", "C", "C", "C", "C", "C", "C", "C", "C", "C", "C", "C", "C", "C", "C", "C", "C", "C", "C", "C", "C", "C", "C", "C", "C", "C", "C", "C", "C", "C", "C", "C", "C", "C", "C", "C", "C", "C", "C", "C", "C", "C", "C", "C", "C", "C", "C", "C", "C", "C", "C", "C", "C", "C", "C", "C", "C", "C", "C", "C", "C", "C", "C", "C", "C", "C", "C", "C", "C", "C", "C", "C", "C", "C", "C", "C", "C", "C", "C", "C", "C", "C", "C", "C", "C", "C", "C", "C", "C", "C", "C", "C", "C", "C", "C", "C", "C", "C", "C", "C", "C", "C", "C", "C", "C", "C", "C", "O", "O", "O", "O", "O", "O", "O", "O", "O", "Si", "Si", "Si", "Si", "Ca", "Ca", "Ca", "Ca", "Si", "Si", "Si", "Si", "Si", "Si", "Si", "Si", "Ca", "Ca", "Ca", "Ca", "Si", "Si", "Si", "Si", "Si", "Si", "Si", "Si", "Ca", "Ca", "Ca", "Ca", "Si", "Si", "Si", "Si", "Si", "Si", "Si", "Si"], "cartesian_positions_angstrom": [[2.503, 2.918, -15.33], [-3.166, 6.188, -15.062], [0.629, 6.181, -15.093], [-1.263, 2.909, -15.09], [1.152, 3.697, -12.937], [2.513, 1.344, -12.915], [3.868, 3.696, -12.918], [6.296, 0.726, -12.767], [1.279, 2.193, -11.941], [2.516, 4.338, -11.941], [3.756, 2.192, -11.946], [1.265, 6.545, -11.951], [-0.004, 0.001, -11.954], [-1.26, 2.174, -11.951], [-1.258, 6.557, -11.951], [-2.531, 4.353, -11.952], [0.011, 4.354, -11.953], [-0.004, 0.001, -10.547], [5.041, 0.002, -10.547], [-1.26, 2.175, -10.547], [2.516, 0.004, -10.557], [-2.522, 4.359, -10.559], [0.005, 4.357, -10.561], [1.256, 2.18, -10.5], [3.778, 2.18, -10.501], [2.517, 4.362, -10.499], [1.257, 0.724, -10.025], [-1.258, 5.086, -10.055], [3.778, 0.723, -10.028], [-0.005, 2.908, -10.025], [5.039, 2.909, -10.026], [1.256, 5.09, -10.026], [3.778, 5.089, -10.025], [2.517, 2.907, -9.994], [6.295, 0.727, -10.011], [-1.259, 5.088, -8.497], [1.257, 0.725, -8.481], [3.778, 0.727, -8.483], [-0.003, 2.906, -8.48], [3.776, 5.089, -8.481], [1.259, 5.089, -8.482], [5.037, 2.905, -8.482], [2.518, 2.906, -8.463], [6.294, 0.728, -8.476], [-0.001, 5.814, -7.973], [-1.26, 3.636, -7.972], [1.255, 3.635, -7.963], [-2.517, 5.812, -7.972], [2.517, 1.45, -7.962], [2.517, 5.816, -7.963], [3.78, 3.635, -7.963], [-0.0, 1.452, -7.962], [5.035, 1.453, -7.962], [-1.259, 3.636, -6.427], [-0.0, 5.814, -6.429], [1.258, 3.634, -6.423], [2.518, 5.812, -6.423], [0.002, 1.455, -6.421], [-2.516, 5.814, -6.428], [3.778, 3.635, -6.423], [2.518, 1.452, -6.423], [5.034, 1.455, -6.422], [-2.517, 4.362, -5.91], [0.0, -0.0, -5.912], [2.518, 4.36, -5.908], [-1.259, 2.182, -5.911], [-0.0, 4.362, -5.911], [2.518, -0.001, -5.912], [3.775, 2.181, -5.908], [5.035, -0.001, -5.913], [1.26, 2.181, -5.907], [5.036, 4.36, -4.368], [2.519, 4.362, -4.367], [2.52, 0.001, -4.37], [3.776, 2.181, -4.367], [6.296, 2.181, -4.369], [-0.001, 0.002, -4.37], [-0.001, 4.362, -4.369], [5.035, -0.001, -4.371], [1.258, 2.179, -4.366], [5.036, 2.906, -3.854], [3.778, 5.09, -3.854], [6.292, 0.727, -3.855], [0.0, 2.908, -3.854], [-1.259, 5.089, -3.854], [1.26, 0.724, -3.854], [2.517, 2.908, -3.854], [1.259, 5.088, -3.854], [3.778, 0.727, -3.854], [5.036, 2.907, -2.313], [3.777, 5.088, -2.313], [6.294, 0.727, -2.313], [0.0, 2.907, -2.313], [-1.259, 5.088, -2.313], [1.259, 0.727, -2.313], [2.518, 2.907, -2.313], [1.259, 5.088, -2.313], [3.777, 0.727, -2.313], [-1.259, 3.634, -1.799], [-2.518, 5.814, -1.799], [0.0, 1.454, -1.799], [1.259, 3.634, -1.799], [0.0, 5.814, -1.799], [2.518, 1.454, -1.799], [3.777, 3.634, -1.799], [2.518, 5.814, -1.799], [5.036, 1.454, -1.799], [-1.259, 3.634, -0.257], [-2.518, 5.814, -0.257], [0.0, 1.454, -0.257], [1.259, 3.634, -0.257], [0.0, 5.814, -0.257], [2.518, 1.454, -0.257], [3.777, 3.634, -0.257], [2.518, 5.814, -0.257], [5.036, 1.454, -0.257], [0.0, 4.361, 0.257], [-1.259, 6.541, 0.257], [1.259, 2.18, 0.257], [2.518, 4.361, 0.257], [1.259, 6.541, 0.257], [3.777, 2.18, 0.257], [5.036, 4.361, 0.257], [0.0, 0.0, 0.257], [-1.259, 2.18, 0.257], [0.0, 4.361, 1.799], [-1.259, 6.541, 1.799], [1.259, 2.18, 1.799], [2.518, 4.361, 1.799], [1.259, 6.541, 1.799], [3.777, 2.18, 1.799], [5.036, 4.361, 1.799], [0.0, 0.0, 1.799], [-1.259, 2.18, 1.799], [1.259, 5.088, 2.313], [3.777, 0.727, 2.313], [2.518, 2.907, 2.313], [3.777, 5.088, 2.313], [6.294, 0.727, 2.313], [5.036, 2.907, 2.313], [-1.259, 5.088, 2.313], [1.259, 0.727, 2.313], [0.0, 2.907, 2.313], [1.258, 5.086, 3.854], [3.777, 0.726, 3.854], [2.516, 2.906, 3.855], [3.777, 5.088, 3.855], [6.295, 0.726, 3.854], [5.036, 2.908, 3.855], [-1.258, 5.086, 3.854], [1.259, 0.728, 3.854], [0.001, 2.907, 3.854], [2.518, 5.813, 4.368], [-2.516, 5.814, 4.368], [3.777, 3.633, 4.368], [-0.0, 5.814, 4.368], [1.259, 3.634, 4.371], [-1.258, 3.634, 4.37], [5.036, 1.454, 4.366], [-0.0, 1.454, 4.368], [2.519, 1.453, 4.37], [2.521, 5.813, 5.909], [5.036, 1.456, 5.906], [-0.003, 5.814, 5.908], [-1.261, 3.634, 5.915], [-2.518, 5.81, 5.913], [-0.002, 1.453, 5.908], [3.78, 3.636, 5.913], [2.52, 1.452, 5.91], [1.259, 3.634, 5.912], [5.035, 0.0, 6.41], [2.514, -0.001, 6.427], [1.258, 2.178, 6.418], [7.557, -0.0, 6.426], [-1.259, 2.182, 6.427], [2.52, 4.359, 6.426], [-0.002, 4.36, 6.426], [5.037, 4.36, 6.444], [3.777, 2.183, 6.425], [5.036, -0.001, 7.942], [-1.262, 6.541, 7.972], [1.26, 2.181, 7.953], [-2.518, 4.36, 8.001], [0.003, -0.003, 7.97], [-1.258, 2.185, 7.971], [-0.003, 4.356, 7.97], [2.52, 4.359, 7.97], [3.775, 2.184, 7.97], [6.297, 0.729, 8.444], [1.258, 5.084, 8.444], [3.775, 0.728, 8.446], [5.035, 2.902, 8.504], [-1.254, 5.09, 8.503], [3.772, 5.089, 8.506], [0.005, 2.904, 8.492], [2.513, 2.905, 8.492], [1.258, 0.733, 8.49], [5.034, 2.893, 9.897], [-1.246, 5.095, 9.896], [3.767, 5.091, 9.898], [0.004, 2.906, 9.899], [2.513, 2.905, 9.896], [1.26, 0.734, 9.894], [6.274, 0.714, 9.886], [1.26, 5.11, 9.885], [3.798, 0.714, 9.891], [1.259, 2.181, 10.71], [-0.091, 5.752, 10.86], [5.043, 1.563, 10.86], [2.628, 5.751, 10.882], [1.266, -0.004, 13.038], [-0.606, 3.256, 13.009], [3.152, 3.264, 13.038], [5.055, -0.012, 13.274], [3.136, 1.096, 15.267], [1.259, 4.336, 15.266], [-0.609, 1.1, 15.267], [-2.509, 4.354, 15.204], [-0.633, 3.272, 16.221], [-2.511, 6.525, 16.22], [3.162, 3.271, 16.22], [1.266, 6.535, 16.24], [3.151, 1.087, 18.379], [1.262, 4.358, 18.383], [-0.626, 1.087, 18.383], [-2.512, 4.356, 18.375], [1.257, 2.179, 20.473], [-0.633, 5.452, 20.474], [5.035, 2.178, 20.472], [3.149, 5.448, 20.468], [-0.633, 3.271, 21.357], [-2.524, 6.542, 21.362], [3.144, 3.27, 21.356], [1.258, 6.539, 21.355], [-2.526, 4.363, 23.447], [-0.639, 1.094, 23.455], [1.251, 4.363, 23.45], [3.14, 1.092, 23.446], [1.238, 2.179, 25.609], [-0.642, 5.456, 25.589], [5.035, 2.178, 25.608], [3.135, 5.466, 25.61], [-2.543, 4.349, 26.562], [-0.643, 1.096, 26.625], [1.265, 4.354, 26.563], [3.142, 1.114, 26.562]]}}], "run_times": ["structure search with the learned potential PET-MAD, 3 runs (176 to 246 atoms): 1,173 to 1,482 s each on 16 vCPUs (AMD EPYC).", "r²SCAN relaxation in our DFT code, 3 runs (176 to 246 atoms): 504 to 717 s each on 16 vCPUs (Intel Xeon).", "r²SCAN single point in our DFT code, 3 runs (176 to 246 atoms): 830 to 1,779 s each on 16 vCPUs (Intel Xeon)."]}